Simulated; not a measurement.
{"formula": "YTa3O9", "space_group": "P1", "property": "electric field gradients and quadrupole couplings", "method": {"name": "r²SCAN", "program": "dft", "known_error": "In our tests on 74 crystals, 83 quadrupole couplings of various elements lay typically 10% from the measured ones, and within 25% four times in five, though small ones can be far off."}, "notes": ["The gradients are for atoms at rest. Vzz is the tensor's principal value of largest size. A coupling is the size of eQVzz/h, for the isotope's tabulated quadrupole moment Q (Stone, IAEA, INDC(NDS)-0833, 2021). A site's number counts its element's sites in the structure's order.", "Spin–orbit coupling is left out, which can move the gradients at and beside Ta. In our tests it moved some heavy elements' by next to nothing, and Bi's in Bi₂Se₃ by over half.", "The remaining notes are on the crystal's structure and ground state.", "In a wide-gap oxide of Ti, V, Nb, Ta, Mo or W, the gap in r²SCAN is typically 0 to 15% below the measured edge of absorption, by our tests."], "caution": "Some of these results are doubtful; see the notes after them.", "structure": {"cell": {"a": 5.415, "b": 8.756, "c": 8.772, "alpha": 66.19, "beta": 72.02, "gamma": 71.57}, "sites": [["Y", "1a", 0, 0, 0], ["Y", "1a", 0.3421, 0.3256, 1.0008], ["Ta", "1a", 0.1089, 0.5557, 0.2487], ["Ta", "1a", 0.2785, 0.724, 0.7469], ["Ta", "1a", 0.4322, 0.8736, 0.2598], ["Ta", "1a", 0.5997, 0.0456, 0.7484], ["Ta", "1a", 0.7727, 0.2153, 0.2638], ["Ta", "1a", 0.9429, 0.3948, 0.7307], ["O", "1a", 0.1332, 0.5353, 0.7431], ["O", "1a", 0.0673, 0.0091, 0.2598], ["O", "1a", 0.1786, 0.6123, 0.9994], ["O", "1a", 0.238, 0.189, 0.739], ["O", "1a", 0.3239, 0.6844, 0.2572], ["O", "1a", 0.3759, 0.8032, 0.5004], ["O", "1a", 0.4893, 0.8535, 0.7583], ["O", "1a", 0.4542, 0.3811, 0.2174], ["O", "1a", 0.4352, 0.9721, 1.0018], ["O", "1a", 0.5906, 0.522, 0.7896], ["O", "1a", 0.5868, 0.0818, 0.1895], ["O", "1a", 0.6915, 0.1351, 0.5046], ["O", "1a", 0.7127, 0.206, 0.8135], ["O", "1a", 0.8184, 0.7601, 0.2082], ["O", "1a", 0.9471, 0.2728, 0.9987], ["O", "1a", 0.9603, 0.9005, 0.7839], ["O", "1a", 0.9826, 0.361, 0.2417], ["O", "1a", 0.9738, 0.469, 0.4933]], "relaxed_in": "r²SCAN", "starting_structure": "a calculated one from the Materials Project"}, "values": {"sites": {"Y1": {"Vzz_1e21_V_per_m2": 3.75, "asymmetry": 0.84}, "Y2": {"Vzz_1e21_V_per_m2": -3.21, "asymmetry": 0.56}, "Ta1": {"Vzz_1e21_V_per_m2": 17.5, "asymmetry": 0.61, "isotope": "181Ta", "quadrupole_coupling_size_MHz": 1343, "highest_NQR_line_MHz": 277}, "Ta2": {"Vzz_1e21_V_per_m2": 17.3, "asymmetry": 0.37, "isotope": "181Ta", "quadrupole_coupling_size_MHz": 1326, "highest_NQR_line_MHz": 280}, "Ta3": {"Vzz_1e21_V_per_m2": -9.08, "asymmetry": 0.91, "isotope": "181Ta", "quadrupole_coupling_size_MHz": 696, "highest_NQR_line_MHz": 136}, "Ta4": {"Vzz_1e21_V_per_m2": -7.95, "asymmetry": 0.78, "isotope": "181Ta", "quadrupole_coupling_size_MHz": 609, "highest_NQR_line_MHz": 122}, "Ta5": {"Vzz_1e21_V_per_m2": -16.1, "asymmetry": 0.52, "isotope": "181Ta", "quadrupole_coupling_size_MHz": 1235, "highest_NQR_line_MHz": 257}, "Ta6": {"Vzz_1e21_V_per_m2": -13.9, "asymmetry": 0.72, "isotope": "181Ta", "quadrupole_coupling_size_MHz": 1065, "highest_NQR_line_MHz": 216}, "O1": {"Vzz_1e21_V_per_m2": -2.62, "asymmetry": 0.82, "Vzz_axis": "at 89° to its shortest bond (to Ta)", "isotope": "17O", "quadrupole_coupling_size_MHz": 1.62, "highest_NQR_line_MHz": 0.442}, "O2": {"Vzz_1e21_V_per_m2": -2.85, "asymmetry": 0.88, "Vzz_axis": "at 88° to its shortest bond (to Ta)", "isotope": "17O", "quadrupole_coupling_size_MHz": 1.76, "highest_NQR_line_MHz": 0.475}, "O3": {"Vzz_1e21_V_per_m2": -3.85, "asymmetry": 0.49, "Vzz_axis": "at 86° to its shortest bond (to Ta)", "isotope": "17O", "quadrupole_coupling_size_MHz": 2.38, "highest_NQR_line_MHz": 0.685}, "O4": {"Vzz_1e21_V_per_m2": -2.94, "asymmetry": 0.79, "Vzz_axis": "at 87° to its shortest bond (to Ta)", "isotope": "17O", "quadrupole_coupling_size_MHz": 1.82, "highest_NQR_line_MHz": 0.498}, "O5": {"Vzz_1e21_V_per_m2": 2.46, "asymmetry": 0.91, "Vzz_axis": "towards a neighbouring Ta", "isotope": "17O", "quadrupole_coupling_size_MHz": 1.52, "highest_NQR_line_MHz": 0.408}, "O6": {"Vzz_1e21_V_per_m2": -1.22, "asymmetry": 0.85, "Vzz_axis": "at 70° to its shortest bond (to Ta)", "isotope": "17O", "quadrupole_coupling_size_MHz": 0.755, "highest_NQR_line_MHz": 0.205}, "O7": {"Vzz_1e21_V_per_m2": 2.24, "asymmetry": 0.88, "Vzz_axis": "towards a neighbouring Ta", "isotope": "17O", "quadrupole_coupling_size_MHz": 1.38, "highest_NQR_line_MHz": 0.373}, "O8": {"Vzz_1e21_V_per_m2": -3.35, "asymmetry": 0.8, "Vzz_axis": "at 84° to its shortest bond (to Ta)", "isotope": "17O", "quadrupole_coupling_size_MHz": 2.07, "highest_NQR_line_MHz": 0.567}, "O9": {"Vzz_1e21_V_per_m2": -2.88, "asymmetry": 0.89, "Vzz_axis": "along b", "isotope": "17O", "quadrupole_coupling_size_MHz": 1.79, "highest_NQR_line_MHz": 0.48}, "O10": {"Vzz_1e21_V_per_m2": 3.36, "asymmetry": 0.81, "Vzz_axis": "towards a neighbouring Ta", "isotope": "17O", "quadrupole_coupling_size_MHz": 2.08, "highest_NQR_line_MHz": 0.568}, "O11": {"Vzz_1e21_V_per_m2": 3.03, "asymmetry": 0.26, "Vzz_axis": "at 17° to its shortest bond (to Ta)", "isotope": "17O", "quadrupole_coupling_size_MHz": 1.88, "highest_NQR_line_MHz": 0.556}, "O12": {"Vzz_1e21_V_per_m2": -1.55, "asymmetry": 0.67, "Vzz_axis": "at 82° to its shortest bond (to Ta)", "isotope": "17O", "quadrupole_coupling_size_MHz": 0.957, "highest_NQR_line_MHz": 0.267}, "O13": {"Vzz_1e21_V_per_m2": 2.91, "asymmetry": 0.33, "Vzz_axis": "at 19° to its shortest bond (to Ta)", "isotope": "17O", "quadrupole_coupling_size_MHz": 1.8, "highest_NQR_line_MHz": 0.529}, "O14": {"Vzz_1e21_V_per_m2": -2.74, "asymmetry": 0.95, "Vzz_axis": "at 87° to its shortest bond (to Ta)", "isotope": "17O", "quadrupole_coupling_size_MHz": 1.7, "highest_NQR_line_MHz": 0.453}, "O15": {"Vzz_1e21_V_per_m2": 3.11, "asymmetry": 0.64, "Vzz_axis": "towards a neighbouring Ta", "isotope": "17O", "quadrupole_coupling_size_MHz": 1.93, "highest_NQR_line_MHz": 0.541}, "O16": {"Vzz_1e21_V_per_m2": -2.67, "asymmetry": 0.75, "Vzz_axis": "at 86° to its shortest bond (to Ta)", "isotope": "17O", "quadrupole_coupling_size_MHz": 1.65, "highest_NQR_line_MHz": 0.455}, "O17": {"Vzz_1e21_V_per_m2": -3.21, "asymmetry": 0.83, "Vzz_axis": "at 84° to its shortest bond (to Ta)", "isotope": "17O", "quadrupole_coupling_size_MHz": 1.99, "highest_NQR_line_MHz": 0.541}, "O18": {"Vzz_1e21_V_per_m2": 1.53, "asymmetry": 0.73, "Vzz_axis": "towards a neighbouring Ta", "isotope": "17O", "quadrupole_coupling_size_MHz": 0.948, "highest_NQR_line_MHz": 0.262}}}, "ground_state": {"method": "r²SCAN", "program": "dft", "energy_above_hull_meV_per_atom": 46, "magnetic_order": "none"}, "notes_on_the_results": {"notes": ["By Löwdin's projections, O10's p orbital along the axis of Vzz holds 1.59 electrons, and the two across it 1.68 each on average; O3's p orbital along the axis of Vzz holds 1.71 electrons, and the two across it 1.63 each on average; O8's p orbital along the axis of Vzz holds 1.70 electrons, and the two across it 1.63 each on average. These counts move charge from anions to cations, so they compare only between sites with like neighbours, and to about 0.03 electron. In our tests an imbalance of under 0.2 electron followed the gradient poorly.", "Where the asymmetry is near 1, Vzz's sign and axis say little.", "The remaining notes are on the crystal's structure and ground state.", "The crystal's relaxation moved far from the starting structure.", "Another structure of this formula, one from the Materials Project in space group P2_1/m, lies 45 meV per atom below the crystal."]}, "run_times": {"this_property": ["r²SCAN single point with electric field gradients (26 atoms, 120 k-points): 35 s on 16 vCPUs (AMD EPYC).", "r²SCAN single point (26 atoms, 120 k-points): 40 s on 16 vCPUs (AMD EPYC).", "Together these used 20 vCPU-minutes."]}}